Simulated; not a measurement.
{"property": "binding of a point defect to a dislocation", "host": "AlAs", "host_structure": "zinc-blende", "dislocation": "perfect 60° dislocation", "burgers_vector": "1/2⟨110⟩, 4.02 Å long", "line": "⟨110⟩", "glide_plane": "{111}", "core": "Al core", "form": "glide set, with a 5/7 ring and a single period (rings as seen along the line)", "defect": "As in place of Al", "series": ["Substitutes for Al, and its vacancy, at the perfect 60° dislocation (Al core) in AlAs, by defect", "As in place of Al at the dislocations of AlAs, by dislocation"], "definition": "The defect's energy in the perfect crystal less that at its best place found at the core, each over the same cell without it, so that a positive value means attraction. The defect is defined by the atoms added and removed, and may take any shape. The main value has the Fermi level at the middle of each method's own gap, and on each side the charge that HSE06 makes stable there, among those found. The cores' own bands keep their filling.", "cell": "A periodic cell of 576 atoms, 16.1 Å long along the line, has two straight dislocations of opposite sign. Each lies 20 Å from the nearest other, and the cell was strained to cancel its mean stress, except along the line. They were begun undissociated, and the cell is too small for widely split partials. The two cores are chemically unlike, and can carry opposite charges, which shifts each one's electrostatic potential. One dislocation takes the defect.", "method": "Plane-wave PAW DFT in our DFT code, at 0 K, with no vibrations or spin–orbit coupling. Every run has a cutoff of 330 eV (the middle of its fade, and below the program's default for many elements), with our DFT code's larger frozen core for As, and Gaussian smearing of 0.01 eV. r²SCAN relaxed the structures, at its own lattice. The values in HSE06 and a dielectric-dependent r²SCAN hybrid (12.1% exact exchange, which is 1/ε∞ in r²SCAN) are single points on those. Each supercell's energy follows our DFT code's search for lower electronic states, magnetic ones included. The reference is a perfect supercell of 576 atoms with the same length along the line. Forces are under 0.02 eV/Å, at the k-point (¼, ¼, ¼). Charged cells have Kumagai and Oba's correction, with r²SCAN's static permittivity (a mean of 10.3), and the two cells are aligned by the potential at the atoms farthest from the cores. A charge counts only where our own test finds its carriers bound to the defect, and not spread through the cell or along a core. A carrier that only a hybrid's own relaxation would trap is missed.", "search": "At the core the learned potential PET-MAD made 56 relaxations, from unlike sites and from random leaps. At each charge of the main search another learned potential relaxed 36 starts. DFT relaxed 26 structures: the lowest of those and some sites picked for their strain or bonding, and at other charges its own lowest and some with a bond opened. The perfect crystal was searched likewise, with 17 in DFT.", "known_errors": "This kind of calculation missed its small check against measurements. In Si, r²SCAN binds neutral O 44% and neutral B 90% more strongly than measured, and neutral Au 53% more weakly, though measurements average over sites. A weaker check of sites, mostly against images of nitride alloys, passed with 9 of 10: in eight cases in GaN, AlN and diamond (four from one experiment) r²SCAN puts the solute on the observed side of the core, as its size alone would, and in GaN it picks the dislocation that gathers more Al, but not the one that gathers more Mg. Binding energies in other hosts, and the charge levels, are unchecked. In 15 repeats, a cell with 1.8 times the atoms changed r²SCAN's binding by 0.025 eV (3%) on average, and by up to 0.08 eV (20%) for a charged dopant in GaAs. In 5, a longer line changed it by 0.016 eV (1%) on average. In 29 random cases, two searches from different seeds, one twice as wide and neither with exchanges of atoms, gave main values within 0.05 eV in 25. For a vacancy and an interstitial in SiC they differed by 0.6 and 0.7 eV (19 and 66%). In 6 cases the energy at some charge differed by over 0.1 eV, so the other charges and the levels are less sure. On 67 bindings in 14 semiconductors, r²SCAN in VASP differed by 0.024 eV (2%) on average, and at most by 0.18 eV (43%), for Cu in InP. That leaves out five in which VASP ended in another spin state, and those in which it gave no value. In 58 tests of r²SCAN, PBEsol and RPBE on small cells, these settings gave forces within 0.5% of those at 600 eV with the default cores.", "charge": {"at_the_core": 0, "in_the_perfect_crystal": 1}, "binding_energy_eV": {"r²SCAN": 3.04, "HSE06": 2.96, "dielectric-dependent r²SCAN hybrid": 3.11}, "agreement": "All find attraction. They span 0.15 eV, or 5% of their mean size.", "by_charge": {"+2": {"r²SCAN at the core": "changes the other dislocation's bonds, probably by passing carriers to it", "r²SCAN in the perfect crystal": "4 As at 2.49 Å, 0.0 μB"}, "+1": {"r²SCAN at the core": "changes the other dislocation's bonds, probably by passing carriers to it", "r²SCAN in the perfect crystal": "4 As at 2.55–2.56 Å, 1.0 μB"}, "0": {"r²SCAN at the core": "2 As + 2 Al at 2.42–2.77 Å, 0.0 μB", "r²SCAN in the perfect crystal": "4 As at 2.61 Å, 0.0 μB", "binding_eV": {"r²SCAN": 3.0, "HSE06": 3.05}}, "−1": {"r²SCAN at the core": "2 As + 2 Al at 2.42–2.75 Å, 1.0 μB", "r²SCAN in the perfect crystal": "3 As at 2.53–2.54 Å, 1.0 μB, and metastable, as freeing carriers to a band gains 0.19 eV"}, "−2": {"r²SCAN at the core": "3 Al + 1 As at 2.42–2.79 Å, 0.0 μB", "r²SCAN in the perfect crystal": "4 As at 2.57–3.19 Å, 0.0 μB, and metastable, as freeing carriers to a band gains 0.37 eV"}}, "charge_levels": {"about": "Transitions between the charges that count, in eV above the perfect crystal's valence edge, so with no shallow, hydrogen-like ones. HSE06 has only the charges that r²SCAN makes stable, or nearly so, in or near its gap, at the core or in the crystal. The core's are given only within the window in which the clean core stays neutral, as judged by the clean array's bands and by opening or forming a bond to trap two carriers, with like trials of one.", "r²SCAN": {"crystal's_gap": 1.81, "in_the_perfect_crystal": {"+2/+1": 0.39, "+1/0": 0.87}, "window": [0.4, 1.21], "at_the_core": {"0/−2": 1.11}, "binding_eV_with_the_Fermi_level_at_the_window's_ends": [2.53, 3.21]}, "HSE06": {"crystal's_gap": 2.09, "in_the_perfect_crystal": {"+2/+1": 0.69, "+1/0": 1.13}, "window": [0.43, 1.48], "at_the_core": {"0/−2": 1.34}, "binding_eV_with_the_Fermi_level_at_the_window's_ends": [2.09, 3.32]}}, "by_place": {"about": "r²SCAN's binding at each unlike place that it relaxed, with the charge 0 there and in the perfect crystal.", "columns": ["x from the core's middle (Å)", "y", "the clean site's volume (% over the crystal's)", "nearest atoms", "binding (eV)"], "rows": [[-0.1, 1.0, 18.6, "2 As + 2 Al at 2.42–2.77 Å", 3.0], [-0.1, 1.0, 18.6, "2 As + 2 Al at 2.44–2.73 Å", 2.76], [0.1, -0.3, 18.6, "3 Al + 1 As at 2.39–2.86 Å", 2.03], [2.0, 0.8, 0.7, "3 As + 1 Al at 2.47–2.74 Å", 1.27], [-1.6, 4.0, -6.5, "3 As at 2.42–2.45 Å", 1.02], [5.2, 0.9, -1.2, "2 As + 1 Al at 2.43–2.50 Å", 0.95], [-9.5, -9.4, 0.1, "4 As at 2.59–2.63 Å", 0.03, "between the dislocations"]]}, "structures_in_r²SCAN": {"about": "Of the main states. Atoms are given in Å from the guest, with z along the line, and at the core y normal to {111}. The crystal's nearest neighbours are 2.46 Å apart. A Löwdin charge depends on its basis, and suits only a comparison of the two places.", "clean_core": {"period_ang": 4.02, "in_8.03_ang_of_line": {"rings_of_3_4_5_or_7_atoms": {"5": 2, "7": 6}, "atoms_without_their_four_usual_neighbours": {"Al bonded to 1 Al and 2 As": 2, "Al bonded to 1 Al and 3 As": 2}}, "shortest_and_longest_bonds_ang": {"Al–As": [2.38, 2.64], "Al–Al": [2.53, 2.53]}, "least_and_greatest_bond_angle_deg": [92, 141]}, "at_the_core": {"ang_from_the_core's_middle": 1.0, "side": "the extra half-plane's (compressed)", "clean_site's_Voronoi_volume_percent_over_the_crystal's": 18.6, "clean_site's_neighbours": {"Al": 1, "As": 2}, "electron's_potential_energy_at_the_clean_site_over_the_far_atoms'_eV": -0.04, "nearest_atoms": "2 As + 2 Al at 2.42–2.77 Å", "ang_off_its_site": 0.9, "host_atoms_that_moved_over_0.3_bonds": 0, "Lowdin_charge_e": 0.0, "moment_added_to_the_cell_muB": 0.0, "atoms": ["As 0.00 0.00 0.00", "As -0.43 2.38 0.10", "As -2.02 -1.19 0.66", "Al 2.26 -0.17 1.36", "Al 0.00 -0.07 -2.77", "Al 2.46 -0.29 -2.56", "Al 1.89 3.07 -0.18", "Al -3.30 -0.44 -1.41", "As 3.34 -1.30 -0.52", "Al -1.54 3.04 -1.96", "Al -1.31 -3.63 0.98", "As 2.86 2.15 1.81", "Al -1.57 3.03 2.16", "As -2.02 -1.27 -3.32", "Al -3.22 -0.35 2.66", "As 2.93 2.11 -2.19", "As 0.06 -4.32 -0.96"]}, "in_the_perfect_crystal": {"nearest_atoms": "4 As at 2.55–2.56 Å", "ang_off_its_site": 0.0, "host_atoms_that_moved_over_0.3_bonds": 0, "Lowdin_charge_e": 0.25, "moment_added_to_the_cell_muB": 1.0, "guest's_Hirshfeld_moment_muB": 0.07, "charge_correction_eV": 0.07, "atoms": ["As 0.00 0.00 0.00", "As 0.00 2.55 0.00", "As -2.41 -0.85 0.00", "As 1.21 -0.85 2.09", "As 1.21 -0.85 -2.09", "Al -0.03 0.02 4.05", "Al -0.03 0.02 -4.05", "Al 1.16 -3.33 2.00", "Al -1.18 3.29 2.05", "Al -1.18 3.29 -2.05", "Al -2.32 -3.33 0.00", "Al 1.16 -3.33 -2.00", "Al 2.37 3.29 0.00", "Al -3.50 0.02 -2.05", "Al -3.50 0.02 2.05", "Al 3.53 0.02 2.00", "Al 3.53 0.02 -2.01"]}}, "run_times": ["r²SCAN relaxation of the host alone in the dipole's cell, with a search for lower electronic states, in our DFT code (576 atoms): 31 s on one H100.", "a search of a defect's sites and shapes, with the learned potential PET-MAD, 2 runs (576 atoms): 250 to 260 s each on 16 vCPUs (AMD EPYC).", "r²SCAN relaxation of the defect in the dipole's cell, with a search for lower electronic states, in our DFT code, 26 runs (576 atoms): 29 to 320 s each on one H100.", "relaxations with a learned potential, and not DFT, 10 runs (576 atoms): 2 to 13 s each on one shared H100.", "r²SCAN relaxation of the host after the guest has left, in the dipole's cell, with a search for lower electronic states, in our DFT code, 6 runs (576 atoms): 34 to 40 s each on one H100.", "HSE06 single point of the defect in the dipole's cell, with a search for lower electronic states, in our DFT code, 3 runs (576 atoms): 48 to 54 s each on one H100.", "HSE06 single point of the host alone in the dipole's cell, with a search for lower electronic states, in our DFT code (576 atoms): 49 s on one H100.", "r²SCAN relaxation of carriers that the clean core traps, in the dipole's cell, with a search for lower electronic states, in our DFT code, 6 runs (576 atoms): 59 to 169 s each on one H100.", "HSE06 single point of carriers that the clean core traps, in the dipole's cell, with a search for lower electronic states, in our DFT code, 3 runs (576 atoms): 52 to 53 s each on one H100.", "dielectric-dependent r²SCAN hybrid single point of the defect in the dipole's cell, with a search for lower electronic states, in our DFT code (576 atoms): 75 s on one H100.", "dielectric-dependent r²SCAN hybrid single point of the host alone in the dipole's cell, with a search for lower electronic states, in our DFT code (576 atoms): 70 s on one H100.", "r²SCAN relaxation of the host alone in the perfect supercell, with a search for lower electronic states, in our DFT code (576 atoms): 24 s on one H100.", "r²SCAN relaxation of the defect in the perfect supercell, with a search for lower electronic states, in our DFT code, 17 runs (576 atoms): 26 to 76 s each on one H100.", "HSE06 single point of the defect in the perfect supercell, with a search for lower electronic states, in our DFT code, 5 runs (576 atoms): 47 to 53 s each on one H100.", "HSE06 single point of the host alone in the perfect supercell, with a search for lower electronic states, in our DFT code (576 atoms): 50 s on one H100.", "dielectric-dependent r²SCAN hybrid single point of the defect in the perfect supercell, with a search for lower electronic states, in our DFT code (576 atoms): 73 s on one H100.", "dielectric-dependent r²SCAN hybrid single point of the host alone in the perfect supercell, with a search for lower electronic states, in our DFT code (576 atoms): 72 s on one H100."]}